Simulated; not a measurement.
{"material": "amorphous Hf₀.₈Ti₀.₂O₂ on 4H-SiC", "family": "amorphous insulators on GaN and silicon carbide", "design": {"channel": "4H-SiC", "host": "Hf", "guest": "Ti", "share": 0.2, "nitrogen": 0}, "what": "one periodic stack of amorphous Hf₀.₈Ti₀.₂O₂ and 4H-SiC(0001), with two interfaces", "formula": "Hf24Ti6C120H24O72Si120", "method": "Quenched from the melt with the learned potential PET-MAD, and partly relaxed in r²SCAN with the channel's inner planes held. The barriers use this stack's line-up, HSE06 edges for the channel, and dielectric-dependent PBE0 edges for the vibrating glass. The channel is two mirrored halves, whose backs are capped with hydrogen and face each other across a gap.", "check_against_measurements": {"summary": "Barriers for holes were compared with 18 photoemission values from three groups, mostly of simple oxides on GaN. A change of insulator within one group's values was 0.63 eV off, against 1.03 eV for predicting no change, but among the metal oxides alone it was hardly better than predicting no change. Barriers for electrons failed the same check (1.6 eV off, no better than no change), and oxynitrides, the interface's own dipole and the other properties are unchecked.", "properties": {"barrier for holes": {"bar": "missed, with an error in a change of 0.63 eV, where 0.5 was allowed and predicting no change gives 1.03", "least_change_taken_as_resolved": "0.65 eV"}}, "failed": {"barrier for electrons": "an error in a change of 1.63 eV, against a bar of 0.50 and 1.60 for predicting no change"}}, "known_limit": "Against 12 measured cases on GaN and SiC, ten of this method's conduction edges were within about 0.8 eV, as often high as low. MgO's was about 3 eV too low, and that of an oxide of Al and Ti 1.5 eV too high. So a change in the barrier for electrons between insulators was no better than predicting none.", "caveats": ["By our own rule, a cell is partly crystallised if its cations' strongest Bragg peak is over half a perfect crystal's. Glassy ones have 0.15 to 0.4 of it, and some lie between.", "The hybrid's gaps of these glasses can miss those of real films by about 2 eV either way. Silica's is 9.9 eV against a measured 8.9 (Afanas'ev and Stesmans, 2000), and MgO's barriers on GaN are 2.3 eV for holes and 0.1 for electrons, against a measured 1.2 and 2.8 (Supardan and colleagues, 2019)."], "against_photoemission": "This very pair wasn't compared. In the check's HfO₂ on 4H-SiC, the insulator's conduction edge over the channel's valence edge is 0.23 eV above one group's measured value, and the barrier for holes is 0.57 eV above one group's measured value. This design may miss by another amount.", "quench_ps": 13.8, "partly_crystallised": false, "strongest_bragg_peak_of_the_cations": 0.377, "barriers_ev": {"electrons": 0.537, "holes": 1.919}, "r2scan_gap_at_one_k_point_ev": 2.014, "largest_force_left_ev_angstrom": 0.121, "structure_from_learned_potential": {"lattice_angstrom": [[9.228, 5.328, 0.0], [-9.228, 5.328, 0.0], [0.0, 0.0, 43.167]], "sites_fractional": [["Si", 0.002, 0.5081, 0.6356], ["Si", 0.1704, 0.8411, 0.6341], ["Si", 0.9999, 0.0044, 0.6321], ["Si", 0.1716, 0.3349, 0.6369], ["Si", 0.3329, 0.6708, 0.6339], ["Si", 0.3377, 0.171, 0.6335], ["Si", 0.5011, 0.5044, 0.6348], ["Si", 0.6647, 0.8357, 0.6358], ["Si", 0.5013, 0.0025, 0.6338], ["Si", 0.6729, 0.343, 0.6365], ["Si", 0.8392, 0.6746, 0.6341], ["Si", 0.8296, 0.1653, 0.6374], ["C", 0.1679, 0.6719, 0.6202], ["C", 0.336, 0.0042, 0.6193], ["C", 0.1696, 0.1706, 0.6198], ["C", 0.3333, 0.5032, 0.6204], ["C", 0.5002, 0.8353, 0.6197], ["C", 0.5044, 0.339, 0.6207], ["C", 0.6692, 0.6711, 0.6209], ["C", 0.8308, 0.0021, 0.6204], ["C", 0.6685, 0.1727, 0.6213], ["C", 0.8366, 0.5059, 0.62], ["C", 0.0037, 0.8388, 0.6191], ["C", 0.001, 0.3356, 0.6237], ["Si", 0.1667, 0.6674, 0.5764], ["Si", 0.3336, 0.0005, 0.5761], ["Si", 0.1673, 0.1677, 0.5763], ["Si", 0.3329, 0.5002, 0.5767], ["Si", 0.5001, 0.8334, 0.5763], ["Si", 0.5012, 0.3345, 0.5767], ["Si", 0.667, 0.6675, 0.5769], ["Si", 0.8321, 0.0003, 0.5767], ["Si", 0.6674, 0.1682, 0.5772], ["Si", 0.8337, 0.5007, 0.5766], ["Si", 0.0006, 0.8339, 0.5759], ["Si", 0.9999, 0.3334, 0.5779], ["C", 0.1667, 0.5, 0.5621], ["C", 0.3333, 0.8333, 0.5621], ["C", 0.1667, 1.0, 0.5621], ["C", 0.3333, 0.3333, 0.5621], ["C", 0.5, 0.6667, 0.5621], ["C", 0.5, 0.1667, 0.5621], ["C", 0.6667, 0.5, 0.5621], ["C", 0.8333, 0.8333, 0.5621], ["C", 0.6667, 1.0, 0.5621], ["C", 0.8333, 0.3333, 0.5621], ["C", 0.0, 0.6667, 0.5621], ["C", 0.0, 0.1667, 0.5621], ["Si", 0.1667, 0.5, 0.5182], ["Si", 0.3333, 0.8333, 0.5182], ["Si", 0.1667, 1.0, 0.5182], ["Si", 0.3333, 0.3333, 0.5182], ["Si", 0.5, 0.6667, 0.5182], ["Si", 0.5, 0.1667, 0.5182], ["Si", 0.6667, 0.5, 0.5182], ["Si", 0.8333, 0.8333, 0.5182], ["Si", 0.6667, 1.0, 0.5182], ["Si", 0.8333, 0.3333, 0.5182], ["Si", 0.0, 0.6667, 0.5182], ["Si", 0.0, 0.1667, 0.5182], ["C", 0.1667, 0.6667, 0.5036], ["C", 0.3333, 0.0, 0.5036], ["C", 0.1667, 0.1667, 0.5036], ["C", 0.3333, 0.5, 0.5036], ["C", 0.5, 0.8333, 0.5036], ["C", 0.5, 0.3333, 0.5036], ["C", 0.6667, 0.6667, 0.5036], ["C", 0.8333, 0.0, 0.5036], ["C", 0.6667, 0.1667, 0.5036], ["C", 0.8333, 0.5, 0.5036], ["C", 0.0, 0.8333, 0.5036], ["C", 0.0, 0.3333, 0.5036], ["Si", 0.1667, 0.6667, 0.4598], ["Si", 0.3333, 0.0, 0.4598], ["Si", 0.1667, 0.1667, 0.4598], ["Si", 0.3333, 0.5, 0.4598], ["Si", 0.5, 0.8333, 0.4598], ["Si", 0.5, 0.3333, 0.4598], ["Si", 0.6667, 0.6667, 0.4598], ["Si", 0.8333, 0.0, 0.4598], ["Si", 0.6667, 0.1667, 0.4598], ["Si", 0.8333, 0.5, 0.4598], ["Si", 0.0, 0.8333, 0.4598], ["Si", 0.0, 0.3333, 0.4598], ["C", 1.0, 0.5, 0.4454], ["C", 0.1667, 0.8333, 0.4454], ["C", 0.0, 0.0, 0.4454], ["C", 0.1667, 0.3333, 0.4454], ["C", 0.3333, 0.6667, 0.4454], ["C", 0.3333, 0.1667, 0.4454], ["C", 0.5, 0.5, 0.4454], ["C", 0.6667, 0.8333, 0.4454], ["C", 0.5, 1.0, 0.4454], ["C", 0.6667, 0.3333, 0.4454], ["C", 0.8333, 0.6667, 0.4454], ["C", 0.8333, 0.1667, 0.4454], ["Si", 1.0, 0.5, 0.4015], ["Si", 0.1667, 0.8333, 0.4015], ["Si", 0.0, 0.0, 0.4015], ["Si", 0.1667, 0.3333, 0.4015], ["Si", 0.3333, 0.6667, 0.4015], ["Si", 0.3333, 0.1667, 0.4015], ["Si", 0.5, 0.5, 0.4015], ["Si", 0.6667, 0.8333, 0.4015], ["Si", 0.5, 1.0, 0.4015], ["Si", 0.6667, 0.3333, 0.4015], ["Si", 0.8333, 0.6667, 0.4015], ["Si", 0.8333, 0.1667, 0.4015], ["C", 0.1667, 0.6667, 0.3869], ["C", 0.3333, 0.0, 0.3869], ["C", 0.1667, 0.1667, 0.3869], ["C", 0.3333, 0.5, 0.3869], ["C", 0.5, 0.8333, 0.3869], ["C", 0.5, 0.3333, 0.3869], ["C", 0.6667, 0.6667, 0.3869], ["C", 0.8333, 0.0, 0.3869], ["C", 0.6667, 0.1667, 0.3869], ["C", 0.8333, 0.5, 0.3869], ["C", 0.0, 0.8333, 0.3869], ["C", 0.0, 0.3333, 0.3869], ["H", 0.1667, 0.6667, 0.3621], ["H", 0.3333, 0.0, 0.3621], ["H", 0.1667, 0.1667, 0.3621], ["H", 0.3333, 0.5, 0.3621], ["H", 0.5, 0.8333, 0.3621], ["H", 0.5, 0.3333, 0.3621], ["H", 0.6667, 0.6667, 0.3621], ["H", 0.8333, 0.0, 0.3621], ["H", 0.6667, 0.1667, 0.3621], ["H", 0.8333, 0.5, 0.3621], ["H", 0.0, 0.8333, 0.3621], ["H", 0.0, 0.3333, 0.3621], ["Si", 0.0016, 0.5033, 0.9982], ["Si", 0.1672, 0.8318, 0.0001], ["Si", 0.9992, 0.9994, 0.0001], ["Si", 0.1683, 0.3361, 0.9996], ["Si", 0.3323, 0.6668, 0.9994], ["Si", 0.3309, 0.1671, 0.0007], ["Si", 0.4996, 0.4985, 0.0016], ["Si", 0.6658, 0.8367, 0.9996], ["Si", 0.5021, 0.0015, 0.0011], ["Si", 0.6652, 0.3381, 0.9994], ["Si", 0.8329, 0.6691, 0.997], ["Si", 0.8354, 0.1693, 0.0003], ["C", 0.167, 0.667, 0.0146], ["C", 0.3331, 0.9997, 0.0146], ["C", 0.1644, 0.1669, 0.0144], ["C", 0.3347, 0.5021, 0.0149], ["C", 0.4993, 0.8337, 0.0145], ["C", 0.4986, 0.3325, 0.0154], ["C", 0.6683, 0.6694, 0.0132], ["C", 0.8333, 0.0012, 0.0146], ["C", 0.6681, 0.171, 0.0139], ["C", 0.8338, 0.5038, 0.0129], ["C", 0.9993, 0.8317, 0.0134], ["C", 0.0007, 0.3362, 0.0137], ["Si", 0.1667, 0.6666, 0.0582], ["Si", 0.3331, 0.9996, 0.0584], ["Si", 0.166, 0.1667, 0.0582], ["Si", 0.3335, 0.5005, 0.0584], ["Si", 0.4997, 0.833, 0.0583], ["Si", 0.4998, 0.333, 0.0587], ["Si", 0.6676, 0.6675, 0.0579], ["Si", 0.8334, 0.0003, 0.0583], ["Si", 0.6671, 0.1679, 0.0582], ["Si", 0.8337, 0.5012, 0.0575], ["Si", 0.9994, 0.8322, 0.0579], ["Si", 0.0002, 0.3341, 0.0578], ["C", 0.1667, 0.5, 0.0728], ["C", 0.3333, 0.8333, 0.0728], ["C", 0.1667, 1.0, 0.0728], ["C", 0.3333, 0.3333, 0.0728], ["C", 0.5, 0.6667, 0.0728], ["C", 0.5, 0.1667, 0.0728], ["C", 0.6667, 0.5, 0.0728], ["C", 0.8333, 0.8333, 0.0728], ["C", 0.6667, 1.0, 0.0728], ["C", 0.8333, 0.3333, 0.0728], ["C", 0.0, 0.6667, 0.0728], ["C", 0.0, 0.1667, 0.0728], ["Si", 0.1667, 0.5, 0.1167], ["Si", 0.3333, 0.8333, 0.1167], ["Si", 0.1667, 1.0, 0.1167], ["Si", 0.3333, 0.3333, 0.1167], ["Si", 0.5, 0.6667, 0.1167], ["Si", 0.5, 0.1667, 0.1167], ["Si", 0.6667, 0.5, 0.1167], ["Si", 0.8333, 0.8333, 0.1167], ["Si", 0.6667, 1.0, 0.1167], ["Si", 0.8333, 0.3333, 0.1167], ["Si", 0.0, 0.6667, 0.1167], ["Si", 0.0, 0.1667, 0.1167], ["C", 0.1667, 0.6667, 0.1313], ["C", 0.3333, 0.0, 0.1313], ["C", 0.1667, 0.1667, 0.1313], ["C", 0.3333, 0.5, 0.1313], ["C", 0.5, 0.8333, 0.1313], ["C", 0.5, 0.3333, 0.1313], ["C", 0.6667, 0.6667, 0.1313], ["C", 0.8333, 0.0, 0.1313], ["C", 0.6667, 0.1667, 0.1313], ["C", 0.8333, 0.5, 0.1313], ["C", 0.0, 0.8333, 0.1313], ["C", 0.0, 0.3333, 0.1313], ["Si", 0.1667, 0.6667, 0.175], ["Si", 0.3333, 0.0, 0.175], ["Si", 0.1667, 0.1667, 0.175], ["Si", 0.3333, 0.5, 0.175], ["Si", 0.5, 0.8333, 0.175], ["Si", 0.5, 0.3333, 0.175], ["Si", 0.6667, 0.6667, 0.175], ["Si", 0.8333, 0.0, 0.175], ["Si", 0.6667, 0.1667, 0.175], ["Si", 0.8333, 0.5, 0.175], ["Si", 0.0, 0.8333, 0.175], ["Si", 0.0, 0.3333, 0.175], ["C", 1.0, 0.5, 0.1894], ["C", 0.1667, 0.8333, 0.1894], ["C", 0.0, 0.0, 0.1894], ["C", 0.1667, 0.3333, 0.1894], ["C", 0.3333, 0.6667, 0.1894], ["C", 0.3333, 0.1667, 0.1894], ["C", 0.5, 0.5, 0.1894], ["C", 0.6667, 0.8333, 0.1894], ["C", 0.5, 1.0, 0.1894], ["C", 0.6667, 0.3333, 0.1894], ["C", 0.8333, 0.6667, 0.1894], ["C", 0.8333, 0.1667, 0.1894], ["Si", 1.0, 0.5, 0.2333], ["Si", 0.1667, 0.8333, 0.2333], ["Si", 0.0, 0.0, 0.2333], ["Si", 0.1667, 0.3333, 0.2333], ["Si", 0.3333, 0.6667, 0.2333], ["Si", 0.3333, 0.1667, 0.2333], ["Si", 0.5, 0.5, 0.2333], ["Si", 0.6667, 0.8333, 0.2333], ["Si", 0.5, 1.0, 0.2333], ["Si", 0.6667, 0.3333, 0.2333], ["Si", 0.8333, 0.6667, 0.2333], ["Si", 0.8333, 0.1667, 0.2333], ["C", 0.1667, 0.6667, 0.2479], ["C", 0.3333, 0.0, 0.2479], ["C", 0.1667, 0.1667, 0.2479], ["C", 0.3333, 0.5, 0.2479], ["C", 0.5, 0.8333, 0.2479], ["C", 0.5, 0.3333, 0.2479], ["C", 0.6667, 0.6667, 0.2479], ["C", 0.8333, 0.0, 0.2479], ["C", 0.6667, 0.1667, 0.2479], ["C", 0.8333, 0.5, 0.2479], ["C", 0.0, 0.8333, 0.2479], ["C", 0.0, 0.3333, 0.2479], ["H", 0.1667, 0.6667, 0.2727], ["H", 0.3333, 0.0, 0.2727], ["H", 0.1667, 0.1667, 0.2727], ["H", 0.3333, 0.5, 0.2727], ["H", 0.5, 0.8333, 0.2727], ["H", 0.5, 0.3333, 0.2727], ["H", 0.6667, 0.6667, 0.2727], ["H", 0.8333, 0.0, 0.2727], ["H", 0.6667, 0.1667, 0.2727], ["H", 0.8333, 0.5, 0.2727], ["H", 0.0, 0.8333, 0.2727], ["H", 0.0, 0.3333, 0.2727], ["O", 0.0066, 0.5355, 0.6734], ["O", 0.9348, 0.896, 0.7373], ["O", 0.3966, 0.1295, 0.8998], ["Hf", 0.1459, 0.6529, 0.9277], ["Ti", 0.7425, 0.7633, 0.7454], ["Hf", 0.2955, 0.2766, 0.7078], ["O", 0.1769, 0.7594, 0.8476], ["O", 0.3371, 0.053, 0.7777], ["O", 0.46, 0.0324, 0.8514], ["O", 0.9184, 0.4902, 0.8271], ["O", 0.4251, 0.4345, 0.7885], ["O", 0.0972, 0.0401, 0.7847], ["O", 0.9914, 0.6176, 0.8966], ["O", 0.029, 0.7197, 0.783], ["O", 0.6263, 0.0742, 0.7895], ["O", 0.3274, 0.1576, 0.9631], ["Hf", 0.469, 0.6457, 0.7016], ["Hf", 0.2335, 0.3353, 0.8645], ["O", 0.0116, 0.5196, 0.9608], ["O", 0.3254, 0.6595, 0.9614], ["O", 0.2854, 0.8625, 0.7301], ["Hf", 0.939, 0.2883, 0.8335], ["O", 0.8216, 0.6706, 0.9566], ["Hf", 0.1659, 0.6671, 0.707], ["O", 0.1881, 0.5677, 0.7909], ["Hf", 0.9642, 0.5098, 0.7792], ["Ti", 0.7025, 0.0197, 0.7084], ["O", 0.7374, 0.4193, 0.7683], ["Hf", 0.3915, 0.043, 0.7039], ["O", 0.4043, 0.5429, 0.8513], ["Ti", 0.0193, 0.8873, 0.6975], ["O", 0.3499, 0.173, 0.6715], ["O", 0.6651, 0.407, 0.9], ["O", 0.244, 0.5654, 0.9058], ["Hf", 0.2988, 0.2029, 0.802], ["O", 0.1615, 0.2936, 0.8032], ["Ti", 0.659, 0.4988, 0.9355], ["O", 0.9814, 0.4977, 0.7318], ["O", 0.6834, 0.86, 0.8563], ["Hf", 0.6364, 0.4971, 0.7973], ["O", 0.153, 0.2692, 0.7429], ["O", 0.7103, 0.5718, 0.8401], ["Hf", 0.607, 0.9852, 0.8294], ["O", 0.2722, 0.1709, 0.8469], ["O", 0.4927, 0.5087, 0.6724], ["Hf", 0.2724, 0.4594, 0.7654], ["Hf", 0.8297, 0.5277, 0.7042], ["O", 0.644, 0.8294, 0.6738], ["O", 0.9348, 0.3025, 0.7861], ["Hf", 0.3507, 0.0134, 0.9392], ["O", 0.9942, 0.9987, 0.6698], ["O", 0.6603, 0.3615, 0.9615], ["O", 0.1863, 0.038, 0.717], ["O", 0.4535, 0.7913, 0.8186], ["Hf", 0.5979, 0.2047, 0.8826], ["O", 0.0164, 0.7311, 0.7194], ["O", 0.5558, 0.5885, 0.9119], ["O", 0.7068, 0.7037, 0.7841], ["O", 0.6075, 0.8111, 0.73], ["O", 0.8357, 0.0789, 0.7377], ["O", 0.1837, 0.3492, 0.9625], ["O", 0.6971, 0.3724, 0.6742], ["O", 0.8061, 0.1393, 0.675], ["Hf", 0.9435, 0.6618, 0.8565], ["Hf", 0.6117, 0.6515, 0.8688], ["O", 0.989, 0.9784, 0.9624], ["O", 0.1779, 0.8539, 0.6727], ["O", 0.8431, 0.9775, 0.9103], ["Hf", 0.2664, 0.6422, 0.8339], ["O", 0.5028, 0.4909, 0.9634], ["O", 0.5229, 0.2786, 0.8064], ["O", 0.6656, 0.8537, 0.9615], ["Hf", 0.9753, 0.136, 0.7743], ["Hf", 0.2463, 0.9649, 0.8688], ["O", 0.2929, 0.331, 0.9051], ["O", 0.8292, 0.1594, 0.962], ["O", 0.272, 0.855, 0.9057], ["O", 0.3252, 0.672, 0.6728], ["O", 0.1927, 0.3252, 0.6741], ["Ti", 0.9318, 0.8746, 0.9267], ["O", 0.8632, 0.6919, 0.672], ["O", 0.8618, 0.0602, 0.8176], ["O", 0.4952, 0.9953, 0.6713], ["Hf", 0.3386, 0.4904, 0.9344], ["O", 0.4521, 0.2304, 0.7288], ["O", 0.0898, 0.9616, 0.9035], ["Ti", 0.7203, 0.0141, 0.9365], ["O", 0.1242, 0.4439, 0.8518], ["O", 0.742, 0.201, 0.8516], ["Hf", 0.9062, 0.9679, 0.8618], ["O", 0.5075, 0.0041, 0.9627], ["O", 0.4119, 0.4688, 0.7291], ["Hf", 0.1361, 0.8993, 0.7596], ["O", 0.1766, 0.833, 0.9613], ["O", 0.6364, 0.0819, 0.9091], ["O", 0.0151, 0.1836, 0.8654], ["O", 0.2878, 0.6053, 0.7304], ["O", 0.829, 0.7496, 0.8861], ["Hf", 0.5599, 0.187, 0.7672], ["O", 0.7107, 0.6071, 0.7241], ["O", 0.5883, 0.0888, 0.726], ["O", 0.0311, 0.8856, 0.8461]]}, "structure_after_r2scan": {"lattice_angstrom": [[9.228, 5.328, 0.0], [-9.228, 5.328, 0.0], [0.0, 0.0, 43.167]], "sites_fractional": [["Si", 0.9977, 0.5035, 0.6344], ["Si", 0.1706, 0.8349, 0.6346], ["Si", 0.0002, 0.0027, 0.6341], ["Si", 0.1712, 0.3337, 0.6364], ["Si", 0.3296, 0.6669, 0.634], ["Si", 0.3331, 0.1655, 0.6342], ["Si", 0.5018, 0.5034, 0.634], ["Si", 0.6661, 0.839, 0.6365], ["Si", 0.5004, 0.0006, 0.6338], ["Si", 0.6663, 0.3349, 0.6349], ["Si", 0.8338, 0.6708, 0.6337], ["Si", 0.8306, 0.1673, 0.6363], ["C", 0.1651, 0.6672, 0.6197], ["C", 0.3344, 0.0011, 0.6197], ["C", 0.1674, 0.1677, 0.6202], ["C", 0.3329, 0.5015, 0.6202], ["C", 0.4984, 0.8329, 0.6204], ["C", 0.4993, 0.334, 0.6206], ["C", 0.6682, 0.6723, 0.6206], ["C", 0.8332, 0.0027, 0.6208], ["C", 0.6669, 0.1686, 0.6203], ["C", 0.8318, 0.5023, 0.6198], ["C", 0.0026, 0.836, 0.6205], ["C", 0.0011, 0.3348, 0.6228], ["Si", 0.1664, 0.6667, 0.5762], ["Si", 0.3334, 0.0001, 0.5763], ["Si", 0.1668, 0.167, 0.5766], ["Si", 0.3329, 0.5, 0.5766], ["Si", 0.4998, 0.8328, 0.5766], ["Si", 0.4998, 0.3332, 0.5767], ["Si", 0.667, 0.6682, 0.5767], ["Si", 0.8328, 0.0003, 0.5769], ["Si", 0.6668, 0.1671, 0.5767], ["Si", 0.8329, 0.5003, 0.5764], ["Si", 0.0007, 0.8338, 0.5765], ["Si", 0.0002, 0.3332, 0.5775], ["C", 0.1667, 0.5, 0.5621], ["C", 0.3333, 0.8333, 0.5621], ["C", 0.1667, 1.0, 0.5621], ["C", 0.3333, 0.3333, 0.5621], ["C", 0.5, 0.6667, 0.5621], ["C", 0.5, 0.1667, 0.5621], ["C", 0.6667, 0.5, 0.5621], ["C", 0.8333, 0.8333, 0.5621], ["C", 0.6667, 1.0, 0.5621], ["C", 0.8333, 0.3333, 0.5621], ["C", 0.0, 0.6667, 0.5621], ["C", 0.0, 0.1667, 0.5621], ["Si", 0.1667, 0.5, 0.5182], ["Si", 0.3333, 0.8333, 0.5182], ["Si", 0.1667, 1.0, 0.5182], ["Si", 0.3333, 0.3333, 0.5182], ["Si", 0.5, 0.6667, 0.5182], ["Si", 0.5, 0.1667, 0.5182], ["Si", 0.6667, 0.5, 0.5182], ["Si", 0.8333, 0.8333, 0.5182], ["Si", 0.6667, 1.0, 0.5182], ["Si", 0.8333, 0.3333, 0.5182], ["Si", 0.0, 0.6667, 0.5182], ["Si", 0.0, 0.1667, 0.5182], ["C", 0.1667, 0.6667, 0.5036], ["C", 0.3333, 0.0, 0.5036], ["C", 0.1667, 0.1667, 0.5036], ["C", 0.3333, 0.5, 0.5036], ["C", 0.5, 0.8333, 0.5036], ["C", 0.5, 0.3333, 0.5036], ["C", 0.6667, 0.6667, 0.5036], ["C", 0.8333, 0.0, 0.5036], ["C", 0.6667, 0.1667, 0.5036], ["C", 0.8333, 0.5, 0.5036], ["C", 0.0, 0.8333, 0.5036], ["C", 0.0, 0.3333, 0.5036], ["Si", 0.1667, 0.6667, 0.4598], ["Si", 0.3333, 0.0, 0.4598], ["Si", 0.1667, 0.1667, 0.4598], ["Si", 0.3333, 0.5, 0.4598], ["Si", 0.5, 0.8333, 0.4598], ["Si", 0.5, 0.3333, 0.4598], ["Si", 0.6667, 0.6667, 0.4598], ["Si", 0.8333, 0.0, 0.4598], ["Si", 0.6667, 0.1667, 0.4598], ["Si", 0.8333, 0.5, 0.4598], ["Si", 0.0, 0.8333, 0.4598], ["Si", 0.0, 0.3333, 0.4598], ["C", 1.0, 0.5, 0.4454], ["C", 0.1667, 0.8333, 0.4454], ["C", 0.0, 0.0, 0.4454], ["C", 0.1667, 0.3333, 0.4454], ["C", 0.3333, 0.6667, 0.4454], ["C", 0.3333, 0.1667, 0.4454], ["C", 0.5, 0.5, 0.4454], ["C", 0.6667, 0.8333, 0.4454], ["C", 0.5, 1.0, 0.4454], ["C", 0.6667, 0.3333, 0.4454], ["C", 0.8333, 0.6667, 0.4454], ["C", 0.8333, 0.1667, 0.4454], ["Si", 1.0, 0.5, 0.4015], ["Si", 0.1667, 0.8333, 0.4015], ["Si", 0.0, 0.0, 0.4015], ["Si", 0.1667, 0.3333, 0.4015], ["Si", 0.3333, 0.6667, 0.4015], ["Si", 0.3333, 0.1667, 0.4015], ["Si", 0.5, 0.5, 0.4015], ["Si", 0.6667, 0.8333, 0.4015], ["Si", 0.5, 1.0, 0.4015], ["Si", 0.6667, 0.3333, 0.4015], ["Si", 0.8333, 0.6667, 0.4015], ["Si", 0.8333, 0.1667, 0.4015], ["C", 0.1667, 0.6667, 0.3869], ["C", 0.3333, 0.0, 0.3869], ["C", 0.1667, 0.1667, 0.3869], ["C", 0.3333, 0.5, 0.3869], ["C", 0.5, 0.8333, 0.3869], ["C", 0.5, 0.3333, 0.3869], ["C", 0.6667, 0.6667, 0.3869], ["C", 0.8333, 0.0, 0.3869], ["C", 0.6667, 0.1667, 0.3869], ["C", 0.8333, 0.5, 0.3869], ["C", 0.0, 0.8333, 0.3869], ["C", 0.0, 0.3333, 0.3869], ["H", 0.1667, 0.6667, 0.3621], ["H", 0.3333, 0.0, 0.3621], ["H", 0.1667, 0.1667, 0.3621], ["H", 0.3333, 0.5, 0.3621], ["H", 0.5, 0.8333, 0.3621], ["H", 0.5, 0.3333, 0.3621], ["H", 0.6667, 0.6667, 0.3621], ["H", 0.8333, 0.0, 0.3621], ["H", 0.6667, 0.1667, 0.3621], ["H", 0.8333, 0.5, 0.3621], ["H", 0.0, 0.8333, 0.3621], ["H", 0.0, 0.3333, 0.3621], ["Si", 0.0011, 0.5012, 0.9989], ["Si", 0.1704, 0.8311, 0.9997], ["Si", 0.9987, 0.9963, 0.9996], ["Si", 0.1674, 0.3323, 0.9998], ["Si", 0.3315, 0.6632, 0.9999], ["Si", 0.3333, 0.1629, 0.0001], ["Si", 0.4982, 0.495, 0.0019], ["Si", 0.6645, 0.8331, 0.0005], ["Si", 0.5018, 0.9968, 0.0022], ["Si", 0.6652, 0.3354, 0.0001], ["Si", 0.8314, 0.6656, 0.9973], ["Si", 0.8338, 0.1657, 0.0005], ["C", 0.1669, 0.6651, 0.0148], ["C", 0.3343, 0.9976, 0.0152], ["C", 0.1655, 0.1635, 0.0137], ["C", 0.3337, 0.4986, 0.0152], ["C", 0.4986, 0.8296, 0.0153], ["C", 0.4983, 0.3297, 0.0155], ["C", 0.667, 0.6662, 0.0136], ["C", 0.8334, 0.9988, 0.0146], ["C", 0.6677, 0.1683, 0.0142], ["C", 0.8334, 0.5012, 0.0134], ["C", 0.0, 0.8296, 0.0129], ["C", 0.9996, 0.3329, 0.0137], ["Si", 0.1667, 0.6664, 0.0582], ["Si", 0.3332, 0.9992, 0.0585], ["Si", 0.1663, 0.166, 0.0579], ["Si", 0.3333, 0.4999, 0.0585], ["Si", 0.4993, 0.832, 0.0586], ["Si", 0.4994, 0.3322, 0.0587], ["Si", 0.6672, 0.6668, 0.058], ["Si", 0.8336, 1.0, 0.0583], ["Si", 0.667, 0.1676, 0.0583], ["Si", 0.8335, 0.5008, 0.0577], ["Si", 0.9996, 0.8318, 0.0576], ["Si", 0.9998, 0.3333, 0.0578], ["C", 0.1667, 0.5, 0.0728], ["C", 0.3333, 0.8333, 0.0728], ["C", 0.1667, 1.0, 0.0728], ["C", 0.3333, 0.3333, 0.0728], ["C", 0.5, 0.6667, 0.0728], ["C", 0.5, 0.1667, 0.0728], ["C", 0.6667, 0.5, 0.0728], ["C", 0.8333, 0.8333, 0.0728], ["C", 0.6667, 1.0, 0.0728], ["C", 0.8333, 0.3333, 0.0728], ["C", 0.0, 0.6667, 0.0728], ["C", 0.0, 0.1667, 0.0728], ["Si", 0.1667, 0.5, 0.1167], ["Si", 0.3333, 0.8333, 0.1167], ["Si", 0.1667, 1.0, 0.1167], ["Si", 0.3333, 0.3333, 0.1167], ["Si", 0.5, 0.6667, 0.1167], ["Si", 0.5, 0.1667, 0.1167], ["Si", 0.6667, 0.5, 0.1167], ["Si", 0.8333, 0.8333, 0.1167], ["Si", 0.6667, 1.0, 0.1167], ["Si", 0.8333, 0.3333, 0.1167], ["Si", 0.0, 0.6667, 0.1167], ["Si", 0.0, 0.1667, 0.1167], ["C", 0.1667, 0.6667, 0.1313], ["C", 0.3333, 0.0, 0.1313], ["C", 0.1667, 0.1667, 0.1313], ["C", 0.3333, 0.5, 0.1313], ["C", 0.5, 0.8333, 0.1313], ["C", 0.5, 0.3333, 0.1313], ["C", 0.6667, 0.6667, 0.1313], ["C", 0.8333, 0.0, 0.1313], ["C", 0.6667, 0.1667, 0.1313], ["C", 0.8333, 0.5, 0.1313], ["C", 0.0, 0.8333, 0.1313], ["C", 0.0, 0.3333, 0.1313], ["Si", 0.1667, 0.6667, 0.175], ["Si", 0.3333, 0.0, 0.175], ["Si", 0.1667, 0.1667, 0.175], ["Si", 0.3333, 0.5, 0.175], ["Si", 0.5, 0.8333, 0.175], ["Si", 0.5, 0.3333, 0.175], ["Si", 0.6667, 0.6667, 0.175], ["Si", 0.8333, 0.0, 0.175], ["Si", 0.6667, 0.1667, 0.175], ["Si", 0.8333, 0.5, 0.175], ["Si", 0.0, 0.8333, 0.175], ["Si", 0.0, 0.3333, 0.175], ["C", 1.0, 0.5, 0.1894], ["C", 0.1667, 0.8333, 0.1894], ["C", 0.0, 0.0, 0.1894], ["C", 0.1667, 0.3333, 0.1894], ["C", 0.3333, 0.6667, 0.1894], ["C", 0.3333, 0.1667, 0.1894], ["C", 0.5, 0.5, 0.1894], ["C", 0.6667, 0.8333, 0.1894], ["C", 0.5, 1.0, 0.1894], ["C", 0.6667, 0.3333, 0.1894], ["C", 0.8333, 0.6667, 0.1894], ["C", 0.8333, 0.1667, 0.1894], ["Si", 1.0, 0.5, 0.2333], ["Si", 0.1667, 0.8333, 0.2333], ["Si", 0.0, 0.0, 0.2333], ["Si", 0.1667, 0.3333, 0.2333], ["Si", 0.3333, 0.6667, 0.2333], ["Si", 0.3333, 0.1667, 0.2333], ["Si", 0.5, 0.5, 0.2333], ["Si", 0.6667, 0.8333, 0.2333], ["Si", 0.5, 1.0, 0.2333], ["Si", 0.6667, 0.3333, 0.2333], ["Si", 0.8333, 0.6667, 0.2333], ["Si", 0.8333, 0.1667, 0.2333], ["C", 0.1667, 0.6667, 0.2479], ["C", 0.3333, 0.0, 0.2479], ["C", 0.1667, 0.1667, 0.2479], ["C", 0.3333, 0.5, 0.2479], ["C", 0.5, 0.8333, 0.2479], ["C", 0.5, 0.3333, 0.2479], ["C", 0.6667, 0.6667, 0.2479], ["C", 0.8333, 0.0, 0.2479], ["C", 0.6667, 0.1667, 0.2479], ["C", 0.8333, 0.5, 0.2479], ["C", 0.0, 0.8333, 0.2479], ["C", 0.0, 0.3333, 0.2479], ["H", 0.1667, 0.6667, 0.2727], ["H", 0.3333, 0.0, 0.2727], ["H", 0.1667, 0.1667, 0.2727], ["H", 0.3333, 0.5, 0.2727], ["H", 0.5, 0.8333, 0.2727], ["H", 0.5, 0.3333, 0.2727], ["H", 0.6667, 0.6667, 0.2727], ["H", 0.8333, 0.0, 0.2727], ["H", 0.6667, 0.1667, 0.2727], ["H", 0.8333, 0.5, 0.2727], ["H", 0.0, 0.8333, 0.2727], ["H", 0.0, 0.3333, 0.2727], ["O", 0.9912, 0.5214, 0.6723], ["O", 0.8639, 0.8425, 0.7366], ["O", 0.3787, 0.121, 0.8966], ["Hf", 0.1395, 0.6477, 0.9282], ["Ti", 0.6801, 0.6859, 0.747], ["Hf", 0.225, 0.2067, 0.7076], ["O", 0.1522, 0.7446, 0.8475], ["O", 0.2881, 0.9901, 0.7822], ["O", 0.4423, 0.003, 0.8525], ["O", 0.9386, 0.4675, 0.8297], ["O", 0.3588, 0.3703, 0.7865], ["O", 0.0453, 0.9875, 0.7808], ["O", 0.9805, 0.5983, 0.8978], ["O", 0.9877, 0.6726, 0.7834], ["O", 0.5784, 0.0187, 0.7906], ["O", 0.3402, 0.149, 0.9627], ["Hf", 0.4047, 0.5697, 0.7017], ["Hf", 0.2301, 0.3001, 0.8643], ["O", 0.0087, 0.5166, 0.9617], ["O", 0.3247, 0.6536, 0.962], ["O", 0.263, 0.8284, 0.7312], ["Hf", 0.9329, 0.2591, 0.8325], ["O", 0.8146, 0.6644, 0.9572], ["Hf", 0.1444, 0.6463, 0.7054], ["O", 0.1426, 0.5227, 0.7854], ["Hf", 0.9049, 0.4578, 0.7785], ["Ti", 0.681, 0.0175, 0.7009], ["O", 0.684, 0.365, 0.778], ["Hf", 0.3621, 0.0087, 0.7038], ["O", 0.4392, 0.4445, 0.8466], ["Ti", 0.9571, 0.8511, 0.7003], ["O", 0.3268, 0.1496, 0.6726], ["O", 0.6446, 0.3921, 0.8999], ["O", 0.2379, 0.5617, 0.9062], ["Hf", 0.2429, 0.1472, 0.7995], ["O", 0.0966, 0.2341, 0.801], ["Ti", 0.6509, 0.4878, 0.9361], ["O", 0.9282, 0.4594, 0.7319], ["O", 0.6568, 0.8152, 0.8569], ["Hf", 0.5637, 0.4393, 0.806], ["O", 0.0834, 0.2088, 0.7407], ["O", 0.7145, 0.5389, 0.8407], ["Hf", 0.5762, 0.9404, 0.831], ["O", 0.2286, 0.122, 0.8449], ["O", 0.5059, 0.5151, 0.6712], ["Hf", 0.2091, 0.397, 0.7633], ["Hf", 0.8071, 0.4991, 0.7016], ["O", 0.663, 0.8581, 0.6745], ["O", 0.8852, 0.2552, 0.7855], ["Hf", 0.3688, 0.0136, 0.9365], ["O", 0.9997, 0.0016, 0.6723], ["O", 0.6614, 0.3576, 0.9621], ["O", 0.1368, 0.9829, 0.7185], ["O", 0.4095, 0.7402, 0.8248], ["Hf", 0.581, 0.1894, 0.8793], ["O", 0.9927, 0.7078, 0.7183], ["O", 0.5388, 0.5725, 0.9126], ["O", 0.641, 0.636, 0.7864], ["O", 0.5424, 0.7158, 0.7302], ["O", 0.783, 0.0337, 0.7348], ["O", 0.179, 0.343, 0.9628], ["O", 0.6765, 0.3461, 0.6726], ["O", 0.8116, 0.1558, 0.6743], ["Hf", 0.9268, 0.6367, 0.8575], ["Hf", 0.6071, 0.6136, 0.87], ["O", 0.9837, 0.9742, 0.9619], ["O", 0.1866, 0.8347, 0.6727], ["O", 0.8121, 0.9596, 0.9102], ["Hf", 0.2034, 0.6095, 0.8275], ["O", 0.4981, 0.4833, 0.9638], ["O", 0.4616, 0.22, 0.8086], ["O", 0.6627, 0.8483, 0.9623], ["Hf", 0.9126, 0.0783, 0.7728], ["Hf", 0.2262, 0.9446, 0.8684], ["O", 0.2734, 0.3171, 0.9062], ["O", 0.82, 0.15, 0.9619], ["O", 0.2593, 0.848, 0.9059], ["O", 0.3109, 0.6577, 0.6727], ["O", 0.1957, 0.3305, 0.674], ["Ti", 0.9103, 0.8668, 0.927], ["O", 0.8412, 0.68, 0.6723], ["O", 0.8232, 0.0153, 0.8184], ["O", 0.5009, 0.9981, 0.6717], ["Hf", 0.3305, 0.4844, 0.9343], ["O", 0.3851, 0.1691, 0.7335], ["O", 0.0592, 0.9471, 0.9013], ["Ti", 0.6965, 0.0046, 0.9383], ["O", 0.1481, 0.4232, 0.848], ["O", 0.7295, 0.1701, 0.8519], ["Hf", 0.8816, 0.9405, 0.862], ["O", 0.5121, 0.9914, 0.9641], ["O", 0.3506, 0.3966, 0.7279], ["Hf", 0.102, 0.8509, 0.76], ["O", 0.1903, 0.836, 0.9615], ["O", 0.5941, 0.0725, 0.9122], ["O", 0.0023, 0.1581, 0.8641], ["O", 0.224, 0.5389, 0.7273], ["O", 0.8112, 0.7207, 0.889], ["Hf", 0.5157, 0.1388, 0.7695], ["O", 0.6785, 0.5373, 0.7278], ["O", 0.556, 0.0666, 0.7265], ["O", 0.9955, 0.8522, 0.8457]]}, "definitions": "The barrier for holes is the channel's valence edge less the insulator's, and that for electrons is the insulator's conduction edge less the channel's. By our own rule, the glass's valence edge passes over one filled level for every 20 anions, which in oxides usually puts it 0.2 to 0.7 eV under the highest, and with nitrogen can put it further. Its conduction edge passes over up to as many empty levels that are spread over fewer than ten atoms.", "run_times": ["r²SCAN and HSE06 on the channel's crystal (8 atoms): 8 s on 16 vCPUs (Intel Xeon).", "melt, quench and vibrations of the glass with PET-MAD, 6 runs (105 atoms): 1,038 to 2,885 s each on 4 vCPUs (AMD EPYC, Intel Xeon).", "r²SCAN relaxation of the glass in the DFT code, 6 runs (105 atoms): 262 to 854 s each on 16 vCPUs (AMD EPYC, Intel Xeon).", "levels of the glass in the DFT code, once with HSE06 and twice with dielectric-dependent PBE0, 6 runs (105 atoms): 416 to 771 s each on 16 vCPUs (AMD EPYC, Intel Xeon).", "melt and quench of the insulator on the channel with PET-MAD, 10 runs (270 atoms): 1,219 to 1,654 s each on 16 vCPUs (AMD EPYC).", "r²SCAN relaxation of the stack in the DFT code, 10 runs (366 atoms): 202 to 742 s each on 16 vCPUs (AMD EPYC, Intel Xeon)."]}